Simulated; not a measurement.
{"subject": "Segregation of H as an interstitial to the coincidence interface of tetragonal MoSi2(110) with Ru(0001)", "series": ["Guests as interstitials at the coincidence interface of tetragonal MoSi2(110) with Ru(0001), in which the guest changes", "H as an interstitial at the interfaces of MoSi2 (C11b), in which the other material or the faces that meet changes"], "method": "Plane-wave PAW r²SCAN, at a cutoff of 510 eV, with no spin–orbit coupling, zero-point energy or entropy. The periodic cell has 202 sites and one guest for every 1.24 nm² of the interface, 11.9 Å from its images. Its size is fixed, and its second interface, whose atoms are held, is 13.5 Å away across the MoSi2. The learned potential PET-MAD proposed forms at the interface from 66 starts. r²SCAN relaxed 9 of those forms, mostly the likeliest to be lowest. The perfect crystal, in a cell of 81 sites, was searched likewise. Throughout, the perfect crystal included, the guest is an added atom. It may prefer another sort of site, which isn't compared here. A guest beside a vacancy wasn't tried, and a large one may lie lower there. Nor was it tried on the sites of the Ru or inside that, where it may lie lower. Relaxations ran to 0.015 eV/Å, looser than the program's default, on 4 k-points with a Gaussian smearing of 0.25 eV. Each energy is a single point on 21 k-points, at a smearing of 0.15 eV, with a search for lower electronic states, extrapolated to no smearing. In those the program solves a few k-points and interpolates to the rest, which isn't its default, and the search's trials take a coarser mesh. The other cells' meshes are about as dense. The other methods are such single points on r²SCAN's lowest structures, scaled to their own volume of MoSi2: PBEsol (480 eV, lengths × 0.9978) and RPBE (480 eV, lengths × 1.0101). Neighbours are an element's atoms up to 1.25 times as far as its nearest. A segregation energy is a form's energy less that of the guest's lowest form in the perfect crystal, so a negative one means that the interface binds it. The perfect crystal's lowest form was also relaxed in r²SCAN in a cell of 432 sites. That changes its lowest energy by -0.05 eV in r²SCAN, -0.05 eV in PBEsol and -0.05 eV in RPBE, and the segregation energies count from there. Whether the guest would dissolve or precipitate isn't tested.", "known_errors": "In our tests on 6 cases at interfaces, twice the area moved the lowest segregation energy by 0.04 eV on average (8% of the mean size, and at most 0.11 eV), and the change in the work of separation by 0.07 eV on average (8% of the mean size, and at most 0.18 eV). Harder searches on other potentials found a form over 0.05 eV lower, in the bulk or at the interface, in none of 20 random cases, and on the faces in 4 of 20. None of those tests had a compound wire or SiO2. An added guest in a conducting compound has many forms. In MoSi2 and WSi2 a defect's energy can converge slowly with the cell's size. So a weak binding's sign may differ at a lower coverage. ", "lab_check": "Too few measurements could be compared to pass or fail our segregation energies at interfaces. Against the only one, a loosely measured enthalpy at Al's interface with Al₂O₃, r²SCAN bound the guest too weakly, by 57% of the measured size.", "clean_interface": {"method": "r²SCAN", "surface_cells_of_wire_and_partner": [7, 19], "angle_between_their_shortest_lattice_vectors_deg": 4.2, "wire_strain_percent": 0, "partner_principal_strains_percent": [1.6, 1.3], "wire_thickness_A": 13.5, "partner_thickness_A": 8.6, "wire_atoms_in_a_full_layer": 21, "wire_atoms_added_at_the_interface": 0, "wires_outer_layers": [{"atoms": 21, "spacing_from_the_partners_first_layer_A": 2.22}], "pairs_across_the_interface": {"Mo-Ru": {"shortest_A": 2.49, "within_3.6_A": {"pairs_per_nm2": 21.8, "mean_A": 2.98}}, "Si-Ru": {"shortest_A": 2.32, "within_3.08_A": {"pairs_per_nm2": 26.6, "mean_A": 2.64}}}, "work_of_separation_J_m2": 4.24, "work_of_parting_one_layer_within_the_wire_J_m2": 3.73, "found_by": "learned potentials' searches over translations and the number of the wire's formula units, with the lowest forms relaxed in r²SCAN. The orientation and termination were chosen, and the interface was kept sharp."}, "in_the_perfect_crystal": [{"form": "interstitial", "r²SCAN": {"nearest_site_of_the_clean_cell_A": 1.65, "guest_to_neighbours_A": {"Si": [1.8, 1.8], "Mo": [1.84, 1.84]}, "guest_Voronoi_volume_A3": 7.6, "largest_move_of_the_host_A": 0.15, "guest_Bader_charge_e": -0.62}}], "at_the_interface": [{"form": "interstitial, 0.5 Å from the plane, towards the Ru", "such_places_per_nm2": 0.81, "r²SCAN": {"nearest_site_of_the_clean_cell_A": 1.73, "guest_to_neighbours_A": {"Ru": [1.78, 1.8, 1.83], "Mo": [2.01], "Si": [2.36, 2.7, 2.81]}, "guest_Voronoi_volume_A3": 8.6, "largest_move_of_the_host_A": 0.07, "guest_Bader_charge_e": -0.28, "segregation_energy_eV": -1.0}}, {"form": "interstitial, 0.5 Å from the plane, towards the Ru", "such_places_per_nm2": 0.81, "r²SCAN": {"nearest_site_of_the_clean_cell_A": 1.71, "guest_to_neighbours_A": {"Ru": [1.78, 1.8, 1.8], "Mo": [1.96], "Si": [2.43, 2.68, 2.87]}, "guest_Voronoi_volume_A3": 8.5, "largest_move_of_the_host_A": 0.09, "guest_Bader_charge_e": -0.29, "segregation_energy_eV": -0.93}}, {"form": "interstitial, 0.5 Å from the plane, towards the Ru", "such_places_per_nm2": 0.81, "r²SCAN": {"nearest_site_of_the_clean_cell_A": 1.71, "guest_to_neighbours_A": {"Ru": [1.78, 1.8, 1.81], "Mo": [1.95], "Si": [2.42, 2.69, 2.8]}, "guest_Voronoi_volume_A3": 8.4, "largest_move_of_the_host_A": 0.1, "guest_Bader_charge_e": -0.29, "segregation_energy_eV": -0.93}}, {"form": "interstitial, 0.4 Å from the plane, towards the Ru", "such_places_per_nm2": 0.81, "r²SCAN": {"nearest_site_of_the_clean_cell_A": 1.7, "guest_to_neighbours_A": {"Ru": [1.78, 1.79, 1.81], "Si": [2.05], "Mo": [2.23]}, "guest_Voronoi_volume_A3": 8.2, "largest_move_of_the_host_A": 0.11, "guest_Bader_charge_e": -0.23, "segregation_energy_eV": -0.88}}, {"form": "interstitial, 0.3 Å from the plane, towards the Ru", "such_places_per_nm2": 0.81, "r²SCAN": {"nearest_site_of_the_clean_cell_A": 1.7, "guest_to_neighbours_A": {"Ru": [1.77, 1.81, 1.87], "Si": [1.99], "Mo": [2.16]}, "guest_Voronoi_volume_A3": 8.2, "largest_move_of_the_host_A": 0.17, "guest_Bader_charge_e": -0.24, "segregation_energy_eV": -0.86}}, {"form": "interstitial, 0.4 Å from the plane, towards the Ru", "such_places_per_nm2": 0.81, "r²SCAN": {"nearest_site_of_the_clean_cell_A": 1.7, "guest_to_neighbours_A": {"Ru": [1.78, 1.79, 1.86], "Si": [2.01], "Mo": [2.16]}, "guest_Voronoi_volume_A3": 8.1, "largest_move_of_the_host_A": 0.16, "guest_Bader_charge_e": -0.24, "segregation_energy_eV": -0.86}}], "lowest_form": {"segregation_energy_eV": {"r²SCAN": -1.0, "PBEsol": -0.94, "RPBE": -0.9}, "agreement": "The methods agree on the sign. In r²SCAN, PBEsol and RPBE the interface binds the guest. They span 0.10 eV, or 10% of the largest."}, "cohesion": {"method": "The cell is parted between its two materials by 13 Å of vacuum, with a dipole correction, and relaxed. The change in the work of separation is the guest's energy on the faces less that in its lowest form at the interface (Rice and Wang's measure), so a positive one strengthens it and a negative one embrittles it. This is ideal brittle parting, with no plasticity, and it matters only as far as the guest gathers there. r²SCAN relaxed 5 of the potential's forms on the faces. The two materials stay joined at the cell's second interface.", "lab_check": "This sort missed its lab check, of the sign of a guest's effect on adhesion. With the guest in the lowest form that counted on either face, r²SCAN (in some cases r²SCAN+rVV10) had the right sign in 12 of 13 cases where it lowers a measured adhesion, and in 6 of 11 where it raises one (3 of 11 before we found values on oxides' faces unsound, and stopped counting them). With the guest kept on the wire's face those were 9 of 13 and 9 of 11. Most of the measurements are loose, and a bare face can be far more reactive than a real one.", "with_the_guest_on_the_face_of_the_wire": {"form": "added, 1.7 Å beyond the outermost plane of the face of MoSi2", "r²SCAN": {"guest_to_neighbours_A": {"Mo": [1.75]}, "largest_move_of_the_host_A": 0.05, "guest_Bader_charge_e": -0.36, "change_in_work_function_eV": 0.22, "segregation_energy_eV": -1.53}, "change_in_work_of_separation_eV_per_guest": {"r²SCAN": -0.53, "PBEsol": -0.44, "RPBE": -0.53}, "at_this_coverage": {"r²SCAN": {"J_m2": -0.07, "percent_of_the_clean_work": -1.6}}, "agreement": "The methods agree on the sign. In r²SCAN, PBEsol and RPBE it lowers the work of this parting, which isn't the easiest. They span 0.09 eV, or 17% of the largest."}, "with_the_guest_on_the_face_of_the_other_material": {"form": "added, 1.0 Å beyond the outermost plane of the face of Ru", "r²SCAN": {"guest_to_neighbours_A": {"Ru": [1.89, 1.9, 1.9]}, "largest_move_of_the_host_A": 0.02, "guest_Bader_charge_e": -0.3, "change_in_work_function_eV": 0.02, "segregation_energy_eV": -1.85}, "change_in_work_of_separation_eV_per_guest": {"r²SCAN": -0.85, "PBEsol": -0.82, "RPBE": -0.81}, "at_this_coverage": {"r²SCAN": {"J_m2": -0.11, "percent_of_the_clean_work": -2.6}}, "agreement": "The methods agree on the sign. In r²SCAN, PBEsol and RPBE it lowers the work of separation of the interface. They span 0.04 eV, or 5% of the largest."}, "notes_on_the_results": {"doubts": ["The clean MoSi2 parts more easily within itself, so this isn't where the joint would break, and its own atoms may also gain by staying on the other face."]}}, "structure": {"about": "The lowest form at the interface, relaxed in r²SCAN, in Å, from the guest outwards. The interface is normal to z.", "cell": [[11.283, 3.918, 0.0], [2.226, 11.755, 0.0], [-0.141, 0.486, 22.089]], "atoms": "H 0.00 0.00 0.00; Ru 1.33 -1.00 0.63; Ru 0.06 1.66 0.67; Ru -1.55 -0.74 0.63; Mo 0.86 0.64 -1.70; Si -1.37 -0.68 -1.79; Si 0.89 -2.04 -1.52; Si -1.37 1.95 -1.49; Ru 2.83 1.28 0.53; Ru 1.39 0.66 2.76; Ru -0.15 -1.58 2.74; Ru -1.36 0.88 2.74; Ru -2.64 1.79 0.65; Ru -0.22 -3.21 0.69; Si 3.02 -0.63 -1.59; Si 0.80 3.20 -1.46; Mo -1.39 -3.26 -1.63; Si -0.24 -0.02 -3.91; Mo -3.64 0.61 -1.64; Si 3.08 2.03 -1.68; Ru -1.07 3.97 0.77; Ru 2.62 -1.78 2.75; Ru 4.00 -1.21 0.48; Ru -2.89 -1.40 2.75; Ru 0.21 3.14 2.82; Ru 2.40 -3.40 0.78; Ru 1.70 3.86 0.70; Ru -3.04 -2.97 0.65; Ru -4.22 -0.52 0.71; Si -3.69 -1.96 -1.50; Si 1.98 1.27 -3.88; Mo 2.00 -1.36 -3.86; Mo -0.29 2.59 -3.88; Si -0.27 -2.65 -3.85; Si -2.53 1.27 -3.86; Mo -2.54 -1.35 -3.87; Si 0.88 -4.56 -1.45; Mo 3.18 -3.34 -1.63; Ru 2.94 2.88 2.72; Ru 4.12 0.45 2.72; Ru -4.07 1.09 2.76; Ru -2.55 3.36 2.76; Ru -1.67 -3.88 2.76; Si -3.64 3.13 -1.57; Mo -1.41 4.59 -1.62; Ru 1.01 -4.10 2.83; Ru 0.06 1.53 4.85; Ru 1.28 -0.91 4.84; Ru -1.46 -0.69 4.87; Mo 5.33 0.58 -1.62; Ru 4.32 3.66 0.67; Ru -1.88 -5.38 0.49; Si 4.24 -0.04 -3.85; Mo 3.10 4.53 -1.68; Ru 2.82 1.34 4.86; Ru -0.27 -3.12 4.87; Ru -2.65 1.77 4.86; Si 1.97 3.89 -3.86; Si 2.02 -3.95 -3.83; Si -3.61 -4.56 -1.56; Si -2.53 3.90 -3.83; Si -2.51 -3.95 -3.85; Si 0.92 5.75 -1.67; Si -4.79 -0.03 -3.84; Mo 0.86 0.62 -6.13; Mo 4.24 2.57 -3.88; Si 4.26 -2.65 -3.83; Si -1.42 -0.70 -6.13; Ru 1.70 5.46 2.74; Ru -5.70 -2.68 0.77; Ru 2.46 -3.37 4.78; Ru 1.66 3.86 4.77; Ru -2.99 -3.01 4.77; Ru -4.44 -3.69 2.75; Ru -4.17 -0.47 4.84; Ru 4.03 -1.12 4.86; Si 5.39 3.18 -1.45; Ru -1.13 4.04 4.87; Si -0.30 5.19 -3.86; Si 0.87 -1.99 -6.12; Mo -0.26 -5.24 -3.86; Si -1.40 1.94 -6.12; Si -4.80 -2.66 -3.82; Ru 3.14 6.05 0.68; Si 3.11 -0.70 -6.11; Ru 5.66 2.76 2.83; Ru -4.57 -5.20 0.54; Si 0.83 3.23 -6.12; Mo -1.39 -3.30 -6.12; Ru 1.38 0.72 6.96; Si 3.12 1.93 -6.12; Mo -3.66 0.62 -6.12; Ru -0.15 -1.52 7.06; Ru -1.31 0.98 7.12; Si -3.65 -1.99 -6.13; Ru 4.51 5.22 2.74; Ru 4.34 3.63 4.83; Ru -3.24 -6.14 2.73; Ru -3.84 4.24 4.84; Ru 0.28 3.14 6.81; Ru -1.84 -5.46 4.86; Ru -2.92 -1.48 6.82; Mo 3.13 -3.30 -6.12; Ru 2.60 -1.85 6.93; Si 0.86 -4.61 -6.12; Si 4.21 5.18 -3.89; Mo -1.42 4.54 -6.12; Si -3.68 3.22 -6.12; Ru -5.74 -2.76 4.86; Si 5.30 5.81 -1.69; Ru 2.89 2.96 6.91; Ru 0.97 -4.10 6.89; Mo -4.78 -5.25 -3.85; Ru -1.65 -3.90 6.92; Ru 4.16 0.48 6.97; Mo 5.37 0.62 -6.12; Ru -4.04 1.03 7.05; Mo 3.10 4.54 -6.13; Ru -2.59 3.35 7.07; Si -0.27 -0.02 -8.39; Ru 3.20 6.06 4.86; Ru 5.96 5.91 0.58; Ru -4.54 -5.25 4.83; Si -5.89 -5.92 -1.49; Si -3.66 -4.61 -6.11; Si -1.37 -5.90 -6.11; Mo 1.98 -1.34 -8.37; Si 1.97 1.27 -8.39; Si 5.36 3.22 -6.13; Mo -0.29 2.58 -8.38; Si -0.28 -2.65 -8.38; Ru -5.96 -5.93 2.74; Mo -2.53 -1.34 -8.38; Si -2.55 1.26 -8.39; Ru -4.39 -3.64 6.89; Ru 1.76 5.47 6.92; Si -0.32 0.39 9.18; Ru 5.71 2.73 6.94; Si 4.26 -0.03 -8.38; Si 1.83 1.79 9.09; Si 1.98 3.89 -8.38; Mo 1.85 -0.86 9.25; Si 2.01 -3.95 -8.38; Si -0.38 -2.27 9.27; Si -2.54 3.89 -8.38; Si -2.52 -3.95 -8.38; Mo -2.63 -0.82 9.21; Si -2.70 1.76 9.09; Ru -6.03 -7.51 0.53; Si -4.78 -0.03 -8.39; Ru 5.91 5.90 4.86; Mo -0.48 3.10 9.21; Mo 4.24 2.58 -8.38; Si 4.24 -2.66 -8.38; Si 1.90 -3.45 9.04; Ru 4.55 5.14 7.10; Mo -0.26 -5.26 -8.37; Ru -3.29 -6.15 7.02; Mo 6.50 6.49 -3.86; Ru 6.02 7.47 2.73; Si -4.79 -2.65 -8.38; Si 5.37 5.85 -6.12; Si -2.69 -3.42 9.05; Si 4.06 -2.16 9.08; Si 1.82 4.32 9.05; Si 4.06 0.43 9.37; Si -5.89 -5.91 -6.11; Si -4.98 0.41 9.15; Mo -0.40 -4.76 9.27; Mo 4.09 3.03 9.22; Si -4.90 -2.19 9.09; Si -2.72 4.47 9.17; Mo 0.84 0.63 -10.64; Si 4.22 5.18 -8.39; Si -1.40 -0.69 -10.65; Si 0.87 -1.99 -10.63; Ru -5.98 -5.95 6.94; Si -1.42 1.93 -10.67; Si -2.53 -6.57 -8.38; Mo -4.78 -5.26 -8.38; Si 3.09 -0.70 -10.60; Si 0.82 3.23 -10.67; Mo -1.40 -3.29 -10.63; Si 3.11 1.93 -10.66; Mo -3.66 0.61 -10.65; Si -2.60 -6.05 9.27; Si -3.64 -1.98 -10.68; Mo -4.94 -4.76 9.23; Mo 3.13 -3.31 -10.63; Si 4.01 5.77 9.27; Si 0.87 -4.61 -10.65; Mo -1.43 4.54 -10.64; Si -3.69 3.22 -10.67; Ru 5.96 7.56 6.83; Mo 5.38 0.62 -10.63; Mo 3.10 4.52 -10.64; Si -3.66 -4.61 -10.65; Si -1.37 -5.90 -10.62; Si 5.35 3.22 -10.65; Mo 6.49 6.49 -8.38; Mo 6.34 6.93 9.21; Si 5.37 5.84 -10.64; Si -5.91 -5.91 -10.64"}, "run_times": ["relaxations with the learned potential PET-MAD, which propose the guest's sites, 4 runs (81 to 202 atoms): 61 to 495 s each on 16 vCPUs (AMD EPYC, Intel Xeon).", "r²SCAN relaxation, 6 runs (81 to 82 atoms): 67 to 178 s each on 8 vCPUs (AMD EPYC).", "r²SCAN single point, with a search for lower electronic states, in the DFT code, 4 runs (81 to 82 atoms): 295 to 420 s each on 8 vCPUs (AMD EPYC).", "PBEsol stresses of the perfect crystal, for its lattice, in the DFT code (3 atoms): 20 s on 16 vCPUs (AMD EPYC).", "PBEsol single point, with a search for lower electronic states, in the DFT code, 4 runs (81 to 82 atoms): 134 to 259 s each on 8 vCPUs (AMD EPYC, Intel Xeon).", "RPBE stresses of the perfect crystal, for its lattice, in the DFT code (3 atoms): 19 s on 16 vCPUs (AMD EPYC).", "RPBE single point, with a search for lower electronic states, in the DFT code, 4 runs (81 to 82 atoms): 167 to 208 s each on 8 vCPUs (AMD EPYC, Intel Xeon).", "r²SCAN relaxation, 10 runs (202 to 203 atoms): 273 to 1,595 s each on 16 vCPUs (AMD EPYC, Intel Xeon).", "r²SCAN relaxation, 9 runs (202 to 433 atoms): 15 to 44 s each on one H100.", "r²SCAN single point, with a search for lower electronic states, in the DFT code (202 atoms): 2,156 s on 16 vCPUs (Intel Xeon).", "r²SCAN single point, with a search for lower electronic states, in the DFT code, 12 runs (202 to 433 atoms): 52 to 96 s each on one H100.", "PBEsol single point, with a search for lower electronic states, in the DFT code, 7 runs (202 to 433 atoms): 26 to 59 s each on one H100.", "RPBE single point, with a search for lower electronic states, in the DFT code, 7 runs (202 to 433 atoms): 25 to 51 s each on one H100.", "rev-vdW-DF2 stresses of the perfect crystal, for its lattice, in the DFT code (3 atoms): 36 s on 16 vCPUs (Intel Xeon).", "rev-vdW-DF2 single point, with a search for lower electronic states, in the DFT code, 2 runs (81 to 82 atoms): 142 to 155 s each on 8 vCPUs (AMD EPYC).", "rev-vdW-DF2 single point, with a search for lower electronic states, in the DFT code, 2 runs (432 to 433 atoms): 31 to 55 s each on one H100."]}